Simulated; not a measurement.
{"formula": "Sr2NiRuIn4", "space_group": "Amm2", "property": "electric field gradients and quadrupole couplings", "method": {"name": "r²SCAN", "program": "our DFT code", "known_error": "In our tests on 74 crystals, 83 quadrupole couplings of various elements lay typically 10% from the measured ones, and within 25% four times in five, though small ones can be far off."}, "notes": ["The gradients are for atoms at rest. Vzz is the tensor's principal value of largest size. A coupling is the size of eQVzz/h, for the isotope's tabulated quadrupole moment Q (Stone, IAEA, INDC(NDS)-0833, 2021). A site's number counts its element's sites in the structure's order.", "Spin–orbit coupling is left out, which can move the gradients at and beside In. In our tests it moved some heavy elements' by next to nothing, and Bi's in Bi₂Se₃ by over half.", "The gradient at Ni is less sure than the known error says. In our repeats of gradients over 0.3 × 10²¹ V/m² that passed our other checks, our DFT code's and VASP's sizes differed by over a quarter at 17 of 48 sites of Ni and 12 of 44 of Ir, against 4% of all others."], "caution": "Some of these results are doubtful; see the notes after them.", "structure": {"cell": {"a": 7.832, "b": 4.376, "c": 11.196}, "sites": [["Sr", "2a", 0, 0, 0], ["Sr", "2b", 0.5, 0, 0.1091], ["Ni", "2a", 0, 0, 0.2732], ["Ru", "2b", 0.5, 0, 0.834], ["In", "4c", 0.1904, 0, 0.7152], ["In", "4c", 0.301, 0, 0.3929]], "relaxed_in": "r²SCAN", "starting_structure": "a calculated one from the Open Quantum Materials Database"}, "values": {"sites": {"Sr1": {"Vzz_1e21_V_per_m2": 4.1, "asymmetry": 0.72, "isotope": "87Sr", "quadrupole_coupling_size_MHz": 30.2, "highest_NQR_line_MHz": 4.82}, "Sr2": {"Vzz_1e21_V_per_m2": -6.29, "asymmetry": 0.8, "isotope": "87Sr", "quadrupole_coupling_size_MHz": 46.4, "highest_NQR_line_MHz": 7.32}, "Ni": {"Vzz_1e21_V_per_m2": 2.07, "asymmetry": 0.79, "isotope": "61Ni", "quadrupole_coupling_size_MHz": 8.09, "highest_NQR_line_MHz": 4.45}, "Ru": {"Vzz_1e21_V_per_m2": -4.16, "asymmetry": 0.64, "isotope": "101Ru", "quadrupole_coupling_size_MHz": 46.2, "highest_NQR_line_MHz": 13.0}, "In1": {"Vzz_1e21_V_per_m2": 10.3, "asymmetry": 0.72, "Vzz_axis": "at 70° to its shortest bond (to Ni)", "isotope": "115In", "quadrupole_coupling_size_MHz": 191, "highest_NQR_line_MHz": 30.5}, "In2": {"Vzz_1e21_V_per_m2": 11.5, "asymmetry": 0.4, "Vzz_axis": "at 54° to its shortest bond (to Ni)", "isotope": "115In", "quadrupole_coupling_size_MHz": 214, "highest_NQR_line_MHz": 35.2}}}, "ground_state": {"method": "r²SCAN", "program": "our DFT code", "energy_above_hull_meV_per_atom": 129, "magnetic_order": "none"}, "notes_on_the_results": {"notes": ["By Löwdin's projections, In1's p orbital along the axis of Vzz holds 0.70 electrons, and the two across it 0.75 each on average; In2's p orbital along the axis of Vzz holds 0.66 electrons, and the two across it 0.72 each on average. These counts move charge from anions to cations, so they compare only between sites with like neighbours, and to about 0.03 electron. In our tests an imbalance of under 0.2 electron followed the gradient poorly.", "At Sr1, Sr2, Ni and Ru, a coarser mesh of k-points may change the gradient by up to a quarter, or by 0.04 × 10²¹ V/m² where it is small."]}, "run_times": {"this_property": ["Our DFT code, r²SCAN single point with electric field gradients, 2 runs (8 atoms): 21 s (960 k-points) and 35 s (2,160 k-points) on 16 vCPUs (AMD EPYC).", "Our DFT code, r²SCAN single point (8 atoms, 540 k-points): 66 s on 4 vCPUs (AMD EPYC).", "Together these used 19 vCPU-minutes."]}}